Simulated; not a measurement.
{"formula": "AlMoSbO6", "space_group": "P-31c", "property": "orbital make-up of the electronic states", "method": {"name": "r²SCAN, with Löwdin's projections of the states", "program": "our DFT code", "known_error": "In our tests on 61 crystals, our DFT code and VASP agreed within 0.05 eV on a centre and 1 point on a share nine times in ten, but another choice of orbitals often changes a share by 10 to 60% of itself, and typically moves a centre by 0.1 eV, or by 0.3 for an early metal's d and 0.7 for a metal's p."}, "notes": ["Our DFT code projects the states on free atoms' orbitals, made orthogonal by Löwdin's method, and our own script averages over energy, so counts and shares are approximate.", "A shell's centre is the mean energy of the middle 80% of its filled states, over all its element's atoms, and its marks are the means around their 10% and 90% points. Its count includes its share of the bonds, so a formally empty shell has one too.", "What a shell has below the lowest energy that is counted, as in the 2s bands of N, O and F, is left out, so its count can be short.", "Energies are from the valence-band top, and states are counted down to −12 eV, or −17 for Sb 5s. A shell may have gaps between its marks, so its centre is a mean and needn't be a level. Weight in a distant band can pull a mark far out, and the centre too.", "The shares of the highest filled and the lowest empty state are means over any states that are degenerate with them. Those within 0.3 eV can differ, since a flatter band nearby can outweigh that state.", "The rest of the states lies in shells that aren't named, such as most elements' outer s, or in no orbital, as between the atoms. Most metals' empty p shells aren't projected on, so their neighbours' counts and shares take in part of that weight.", "These states are calculated without spin–orbit coupling, which would split Sb 5p.", "The remaining notes are on the crystal's structure and ground state.", "r²SCAN can choose the wrong magnetic order, or give one to a crystal that really has none."], "caution": "The crystal's structure or ground state is in some doubt; see the notes after the results.", "values": {"filled_shells": {"Al 3p": {"electrons_per_atom": 0.6, "centre_eV": -5.88, "lower_mark_eV": -7.6, "upper_mark_eV": -3.7}, "Mo 4d": {"electrons_per_atom": 3.8, "centre_eV": -3.53, "lower_mark_eV": -7.5, "upper_mark_eV": -0.1}, "Sb 5s": {"electrons_per_atom": 0.7, "centre_eV": -9.82, "lower_mark_eV": -10.2, "upper_mark_eV": -5.3}, "Sb 5p": {"electrons_per_atom": 1.1, "centre_eV": -6.68, "lower_mark_eV": -7.9, "upper_mark_eV": -4.1}, "O 2p": {"electrons_per_atom": 5.0, "centre_eV": -4.67, "lower_mark_eV": -7.6, "upper_mark_eV": -2.6}}, "shares_within_0.3_eV_of_the_valence_band_top_percent": {"Mo 4d": 67, "O 2p": 28, "Sb 5s": 1, "Sb 5p": 1, "Al 3p": 1, "the rest": 3}, "shares_within_0.3_eV_of_the_conduction_band_bottom_percent": {"Mo 4d": 70, "O 2p": 25, "Sb 5p": 1, "Al 3p": 1, "the rest": 3}, "shares_of_the_highest_filled_state_percent": {"Mo 4d": 65, "O 2p": 31, "Sb 5p": 1, "Al 3p": 1, "the rest": 2}, "shares_of_the_lowest_empty_state_percent": {"Mo 4d": 72, "O 2p": 22, "Sb 5p": 1, "Al 3p": 1, "the rest": 4}}, "structure": {"cell": {"a": 4.972, "c": 8.845}, "sites": [["Al", "2c", "1/3", "2/3", 0.25], ["Mo", "2b", 0, 0, 0], ["Sb", "2d", "2/3", "1/3", 0.25], ["O", "12i", 0.0131, 0.3458, 0.1324]], "relaxed_in": "r²SCAN", "starting_structure": "a calculated one from the Alexandria database"}, "ground_state": {"method": "r²SCAN", "program": "our DFT code", "energy_above_hull_meV_per_atom": 127, "magnetic_order": "antiferromagnetic"}, "notes_on_the_results": {"notes": ["The remaining notes are on the crystal's structure and ground state.", "In rougher runs, whose k-points may differ, another magnetic order lies only 3.1 meV per Mo above the one that is given, and has a gap in r²SCAN that is about 0.3 eV narrower.", "Without a U, the gap in r²SCAN of a compound with moments on an open d shell can be several times too narrow."]}, "run_times": {"this_property": ["Our DFT code, r²SCAN single point with density of states (72 atoms, 4×4×4 k-mesh, 7×7×7 k-mesh for the density of states, spin-polarised): 14 min on 16 vCPUs (AMD EPYC)."]}}